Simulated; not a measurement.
{"formula": "BaAl2As2O7", "space_group": "R32", "property": "orbital make-up of the electronic states", "method": {"name": "r²SCAN, with Löwdin's projections of the states", "program": "our DFT code", "known_error": "In our tests on 61 crystals, our DFT code and VASP agreed within 0.05 eV on a centre and 1 point on a share nine times in ten, but another choice of orbitals often changes a share by 10 to 60% of itself, and typically moves a centre by 0.1 eV, or by 0.3 for an early metal's d and 0.7 for a metal's p."}, "notes": ["Our DFT code projects the states on free atoms' orbitals, made orthogonal by Löwdin's method, and our own script averages over energy, so counts and shares are approximate.", "A shell's centre is the mean energy of the middle 80% of its filled states, over all its element's atoms, and its marks are the means around their 10% and 90% points. Its count includes its share of the bonds, so a formally empty shell has one too.", "What a shell has below the lowest energy that is counted, as in the 2s bands of N, O and F, is left out, so its count can be short.", "Energies are from the valence-band top, and states are counted down to −12 eV, or −17 for Ba 5p and As 4s. A shell may have gaps between its marks, so its centre is a mean and needn't be a level. Weight in a distant band can pull a mark far out, and the centre too.", "The shares of the highest filled and the lowest empty state are means over any states that are degenerate with them. Those within 0.3 eV can differ, since a flatter band nearby can outweigh that state.", "The rest of the states lies in shells that aren't named, such as most elements' outer s, or in no orbital, as between the atoms. Most metals' empty p shells aren't projected on, so their neighbours' counts and shares take in part of that weight.", "The empty d shell of Ba is projected on for the shares, and not for the counts.", "The d shell of Ba is wide enough to take in part of the neighbours' states, so its weight in the filled states can be too high.", "These states are calculated without spin–orbit coupling, which would split Ba 5p.", "The remaining notes are on the crystal's structure and ground state.", "The gap in r²SCAN is typically 20 to 30% too narrow, by our tests."], "values": {"filled_shells": {"Ba 5p": {"electrons_per_atom": 5.9, "centre_eV": -10.87, "lower_mark_eV": -10.9, "upper_mark_eV": -10.2}, "Al 3p": {"electrons_per_atom": 0.7, "centre_eV": -3.5, "lower_mark_eV": -6.4, "upper_mark_eV": -1.3}, "As 4s": {"electrons_per_atom": 1.3, "centre_eV": -6.46, "lower_mark_eV": -9.2, "upper_mark_eV": -0.1}, "As 4p": {"electrons_per_atom": 1.7, "centre_eV": -3.47, "lower_mark_eV": -5.3, "upper_mark_eV": -0.1}, "O 2p": {"electrons_per_atom": 5.1, "centre_eV": -2.71, "lower_mark_eV": -5.8, "upper_mark_eV": -0.7}}, "shares_within_0.3_eV_of_the_valence_band_top_percent": {"O 2p": 57, "As 4p": 21, "As 4s": 17, "Ba 5d": 2, "Al 3p": 1, "the rest": 3}, "shares_within_0.3_eV_of_the_conduction_band_bottom_percent": {"As 4p": 47, "O 2p": 15, "Ba 5d": 15, "Al 3p": 3, "As 4s": 1, "the rest": 20}, "shares_of_the_highest_filled_state_percent": {"O 2p": 55, "As 4s": 21, "As 4p": 20, "Al 3p": 2, "the rest": 2}, "shares_of_the_lowest_empty_state_percent": {"As 4p": 50, "Ba 5d": 14, "O 2p": 14, "Al 3p": 3, "the rest": 20}}, "structure": {"cell": {"a": 5.304, "c": 24.217}, "sites": [["Ba", "3a", 0, 0, 0], ["Al", "6c", 0, 0, 0.4301], ["As", "6c", 0, 0, 0.2277], ["O", "3b", 0, 0, 0.5], ["O", "18f", 0.0112, 0.579, 0.9319]], "relaxed_in": "r²SCAN", "starting_structure": "a calculated one, made by putting other elements into a structure from the Materials Project or the Crystallography Open Database and relaxing it with the learned potential PET-OMat"}, "ground_state": {"method": "r²SCAN", "program": "our DFT code", "energy_above_hull_meV_per_atom": 0, "magnetic_order": "none"}, "notes_on_the_results": {"notes": ["The highest energy at which Ba 5p holds most of the states is −10.81 eV, and the next band begins 1.30 eV above that."]}, "run_times": {"this_property": ["Our DFT code, r²SCAN single point with density of states, 2 runs (12 atoms, 6×6×6 k-mesh, 12×12×12 k-mesh for the density of states): 25 to 27 s each on 16 vCPUs (AMD EPYC).", "Of these, the runs added for the analysis of the shells (methods run: r²SCAN) used 7.2 vCPU-minutes.", "Of these, the runs added for the analysis of the band edges (methods run: r²SCAN) used 6.7 vCPU-minutes.", "A calculation may also rest on runs that weren't added for it."]}}